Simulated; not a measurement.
{"fragment": "CH3CH2CH2CH2", "formula": "C4H9", "face": "Rh(100)", "about": "Part of a network of reactions for the thermal atomic layer deposition of Rh on itself. The slab was cut from the crystal at rev-vdW-DF2's lattice (a = 3.811 Å), and is 7.6 Å thick, with its lowest 60% of atoms held. In rev-vdW-DF2 its surface energy is 14% above that of the lowest face that was tried, (111). In rev-vdW-DF2's tests of this slab with Cl, CO and an adatom, a finer k-mesh than the energies' moved an energy of adsorption by up to 0.01 eV (0.6%), a wider cell (where the site was the same) by 0.007 eV (0.4%), and more held layers by 0.02 eV (1.1%), where the percentages are of those energies' mean size.", "method": "Plane-wave PAW DFT. rev-vdW-DF2 made the structures and vibrations, from starts that learned potentials proposed, and r²SCAN+rVV10, optB88-vdW and RPBE are single points on those structures. optB88-vdW is close kin to rev-vdW-DF2, so their agreement shows little, and RPBE has no dispersion, so it binds large fragments too weakly. A star marks what is adsorbed. Each fragment is alone in its cell on a clean face, where a film that grows is crowded and rough. Energies are electronic, with no zero-point energy unless they say so. The slab is Rh80, with its lowest 48 atoms held, in a cell of 1.16 nm² by 25 Å, with a dipole correction. Its k-mesh is 2×2 shifted for structures and 3×3 for energies, which are extrapolated from a Gaussian smearing of 0.2 eV. Each energy had a search for lower electronic states. rev-vdW-DF2's also tested for a magnet, and the other methods have spin only where it found one. Free molecules and solids were relaxed in rev-vdW-DF2 too, in cells and meshes of their own, and each method has one cutoff for them and the slab. Atoms count as bonded within 1.22 times the sum of their covalent radii plus 0.1 Å, and hollows of different stacking aren't told apart. Wavenumbers are with the slab held still, so by the reduced mass the stretch of a bond to one of its atoms is too low, by up to about half where that atom is much the lighter.", "search": "The learned potential PET-MAD relaxed 112 starts, which were made by docking it at random sites. It then tried 64 changes to the lowest. Another learned potential relaxed 144 more starts. DFT relaxed 5 of the proposed structures.", "known_errors": ["Against 9 binding energies of H, O and small molecules on Ru, Rh and Ir, derived from measurements, the mean absolute error was 0.33 eV (29% of the mean size) in rev-vdW-DF2, 0.49 (43%) in r²SCAN+rVV10, 0.33 (29%) in optB88-vdW and 0.29 (25%) in RPBE. In rev-vdW-DF2, all of them were too strong. RPBE's error is mostly that of NH₃ and two alkanes, which it binds too weakly or not at all. In rev-vdW-DF2, 7 differences between them of over 0.2 eV (0.61 on average) were 25% off, and 100% had the right sign. So rev-vdW-DF2 missed our pass mark (0.2 eV and 25%, with differences under 50% off and 85% right in sign). Trends between faces are barely tested. No measured case had a halogen, a precursor or a large ligand, or was on Mo or a compound.", "A random 75 early fragments were searched again, about three times as hard and from another seed. In rev-vdW-DF2 that found a state over 0.1 eV lower (3% of a mean formation energy) in 6 of them, by at most 0.8 eV. The larger ones among them had had about 50 to 65 starts on PET-MAD, where later ones have 112."], "first_starts_that_became_something_else_on_PET-MAD": {"CH3CH2CHCH2* + H*": 1}, "formation_energy_eV": {"reaction": "4 CH4(g) → CH3CH2CH2CH2* + 3.5 H2(g)", "rev-vdW-DF2": 1.88, "r²SCAN+rVV10": 1.97, "optB88-vdW": 1.84, "RPBE": 3.39, "range": "1.55 eV, 68% of their mean size (0.13 eV without RPBE)", "signs": "agree"}, "in_rev-vdW-DF2": {"bonded": "C to 1 Rh", "bonds_to_the_slab_Å": {"C1–Rh(s)": [2.09]}, "own_bonds_Å": {"C1–C4": 1.52, "C4–C7": 1.52, "C7–C10": 1.52}, "bader_charge_e": -0.07, "bader_charges_e": {"C1": -0.12, "C4": 0.04, "C7": 0.05, "C10": 0.02}, "work_function_eV": {"clean": 5.37, "with_it": 4.8}, "d_band_centre_of_the_bonded_atoms_when_clean_eV": -1.69, "largest_move_of_a_slab_atom_Å": 0.06, "wavenumbers_cm-1": "34 51 70 85 141 202 241 277 416 439 599 678 804 841 958 979 1002 1041 1084 1136 1180 1214 1257 1311 1355 1358 1367 1377 1422 1434 2587 2621 2860 2874 2887 2939 2950 2964 3011", "poses_and_their_eV_above_it_on_the_structures_mesh": [["C to 1 Rh", 0.0], ["C to 2 Rh; H to 1 Rh", 0.01], ["C to 1 Rh", 0.04]], "structure_Å": "C1 0.00 0.00 2.13; H2 0.05 1.09 2.29; H3 -0.98 -0.36 2.49; C4 1.16 -0.73 2.78; H5 1.42 -0.23 3.73; H6 2.10 -0.61 2.16; C7 0.91 -2.21 3.03; H8 0.11 -2.32 3.78; H9 0.48 -2.67 2.09; C10 2.15 -2.99 3.43; H11 2.62 -2.57 4.33; H12 2.91 -2.95 2.62; H13 1.92 -4.05 3.61; Rh(s) -0.06 -0.26 0.05"}, "run_times": ["a search for a fragment's poses with the learned potential PET-MAD (93 atoms): 632 s on 16 vCPUs (Intel Xeon).", "relaxations with a learned potential, and not DFT (93 atoms): 14 s on one shared H100.", "rev-vdW-DF2 relaxation of a slab, 6 runs (80 to 93 atoms): 67 to 420 s each on 16 vCPUs (AMD EPYC, Intel Xeon).", "rev-vdW-DF2 single point on a slab, with a search for lower electronic states, 4 runs (80 to 93 atoms): 36 to 1,237 s each on 16 vCPUs (AMD EPYC, Intel Xeon).", "r²SCAN+rVV10 single point on a slab, with a search for lower electronic states, 2 runs (80 to 93 atoms): 157 to 459 s each on 16 vCPUs (AMD EPYC, Intel Xeon).", "optB88-vdW single point on a slab, with a search for lower electronic states, 2 runs (80 to 93 atoms): 63 to 129 s each on 16 vCPUs (AMD EPYC, Intel Xeon).", "RPBE single point on a slab, with a search for lower electronic states, 2 runs (80 to 93 atoms): 93 to 153 s each on 16 vCPUs (Intel Xeon).", "rev-vdW-DF2 force constants of an adsorbate by finite differences in the DFT code, 3 runs (93 atoms): 530 to 1,106 s each on 16 vCPUs (AMD EPYC, Intel Xeon)."]}